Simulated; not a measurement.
{"formula": "Sc4Hf3Zr", "space_group": "C2/m", "property": "plasma frequency and Fermi velocity", "method": {"name": "r²SCAN", "program": "The DFT code and BoltzTraP2 26.3.1", "known_error": "In our tests on 28 metals, its plasma frequencies missed the measured ones by 13% in the median and were mostly too high, most of all in the magnets Fe and FeSn, at 1.7 and 2.6 times the measured."}, "notes": ["BoltzTraP2 interpolated the bands from 854 irreducible k-points. The sums over the Fermi surface are at 300 K, without spin–orbit coupling. The plasma frequency is Drude's, unscreened. All electrons are taken to have one mean free path λ, which isn't calculated. Correlations that make electrons heavier are left out.", "These are the figures of the magnetic order that is given, and can change much with that order."], "caution": "The crystal's structure or ground state is in some doubt; see the notes after the results.", "values": {"plasma_frequency_eV": 3.04, "rms_fermi_velocity_1e5_m_per_s": 2.45, "resistivity_times_mean_free_path_1e-16_ohm_m2": 14.1, "lowest_plasma_frequency_eV": 2.8, "highest_plasma_frequency_eV": 3.32, "resistivity_times_mean_free_path_along_best_axis_1e-16_ohm_m2": 12.3, "resistivity_times_mean_free_path_along_worst_axis_1e-16_ohm_m2": 15.8, "spin_polarisation_of_current_percent": -2}, "structure": {"cell": {"a": 21.473, "b": 3.223, "c": 5.595, "beta": 105.06}, "sites": [["Sc", "4i", 0.1258, 0, 0.7934], ["Sc", "4i", 0.375, 0, 0.7085], ["Hf", "2a", 0, 0, 0], ["Hf", "4i", 0.2494, 0, 0.2441], ["Zr", "2d", 0, 0.5, 0.5]], "relaxed_in": "r²SCAN", "starting_structure": "a calculated one from the Alexandria database"}, "ground_state": {"method": "r²SCAN", "program": "dft", "energy_above_hull_meV_per_atom": 74, "magnetic_order": "ferromagnetic", "kind_of_order_is_decided_in_this_method": false}, "notes_on_the_results": {"notes": ["The plasma frequency is 3.32 eV along b, 2.97 at 2° from c and 2.80 at 2° from the normal to the bc plane, with a root mean square of 3.04.", "The resistivity times λ is 12.3 × 10⁻¹⁶ Ω m² along b, 14.8 at 2° from c and 15.8 at 2° from the normal to the bc plane, with a harmonic mean of 14.1.", "The mean plasma frequency is 2.12 eV for the majority spin and 2.17 eV for the minority spin, which add in squares. In these sums the two spins have 0.69 and 0.68 states per eV and atom, with root-mean-square velocities of 2.41 and 2.49 × 10⁵ m/s. With one relaxation time, the current's spin polarisation is 2%, in favour of the minority spin.", "The remaining notes are on the crystal's structure and ground state.", "The magnetic order is undecided, since the lowest states are too close to rank with confidence. DFT often gives a metal weak moments that the real one lacks, so this one's may not be real."]}, "run_times": {"this_property": ["r²SCAN single point with band energies, 5 runs (8 atoms, 512 k-points, spin-polarised): from 36 s (bands at 321 k-points) to 92 s (bands at 854 k-points) on 16 vCPUs (AMD EPYC), summing to 4.5 min.", "BoltzTraP2, band interpolation and Boltzmann transport, 3 runs (8 atoms, 21 bands): from 5 s (112 irreducible k-points) to 7 s (854 irreducible k-points) on 4 vCPUs (AMD EPYC), summing to 17 s.", "Together these used 73 vCPU-minutes."]}}